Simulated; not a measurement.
{"formula": "CaCu10Ag", "space_group": "Pmmm", "property": "optical response and colour of a metal", "method": {"name": "r²SCAN", "program": "dft", "known_error": "In our tests on 21 metals, its reflectance near 633 nm missed the measured one by 4 percentage points in the median, but by 19 to 28 in copper, TiN and AuAl₂, and in an earlier test by 38 in VN."}, "notes": ["The spectrum is that of independent particles, without local fields or spin–orbit coupling. The free electrons' damping isn't calculated, but taken as 0.1 eV. The transitions between bands are smeared by 0.1 eV, and their lifetimes, which would smooth peaks and dips, are left out.", "A reflectance is a flat surface's at normal incidence, and the colour is that of its mirror reflection in daylight. They and ε are means over polarisations. The film is free-standing and has that mean ε, and the sunlight is AM1.5G. The sphere is far smaller than the wavelength, and a value for a range is a mean over photon energy.", "r²SCAN puts the filled d bands of Cu too high, so any transitions from them begin too low, in a true metal by some tenths of an eV.", "The lowest plasmon is taken as the first energy at which ε₁ rises through zero with an ε₂ under 2, or under 5 if that zero is sharp. The strongest peak of energy loss can lie far higher."], "values": {"unscreened_plasma_energy_of_free_electrons_eV": 5.64, "least_unscreened_plasma_energy_over_polarisations_eV": 5.22, "polarisation_of_plasmon_and_onset": "along a", "lowest_plasmon_eV": 7.48, "interband_onset_eV": null, "reflectance_percent": {"450 nm": 57, "550 nm": 64, "633 nm": 67, "650 nm": 67}, "permittivity_at_633_nm": {"ε1": -11, "ε2": 14}, "interband_ε2": {"0.5 eV": 100, "0.75 eV": 33, "1 eV": 21, "1.25 eV": 21, "1.5 eV": 20, "2 eV": 13, "3 eV": 8.5, "5 eV": 3.8}, "plasmonic_quality_−ε1/ε2_at_633_nm": 0.75, "colour_CIELAB": {"L*": 84, "a*": 0, "b*": 6, "C*": 6}, "sunlight_absorbed_by_an_opaque_piece_percent": 29, "daylight_through_a_10_nm_film_percent": 31, "width_of_hyperbolic_range_eV": 0.0, "absorption_of_a_small_sphere_in_water_um2_per_um3": {"400 to 700 nm": 22, "700 to 1350 nm": 4.4}, "mean_interband_ε2_from_800_to_2500_nm": 31}, "structure": {"cell": {"a": 4.033, "b": 4.897, "c": 8.526}, "sites": [["Ca", "1a", 0, 0, 0], ["Cu", "1d", 0.5, 0, 0.5], ["Cu", "1f", 0.5, 0.5, 0], ["Cu", "2q", 0, 0, 0.3438], ["Cu", "2r", 0, 0.5, 0.1826], ["Cu", "4v", 0.5, 0.2512, 0.255], ["Ag", "1g", 0, 0.5, 0.5]], "relaxed_in": "r²SCAN", "starting_structure": "a calculated one from the Alexandria database"}, "ground_state": {"method": "r²SCAN", "program": "dft", "energy_above_hull_meV_per_atom": 71, "magnetic_order": "none"}, "notes_on_the_results": {"notes": ["The free electrons' plasma energy is 5.64 eV (6.2 along a, 5.5 along b and 5.2 along c). The plasmon is given for light polarised along a, where the crystal conducts best. With the transitions between bands, the lowest plasmon lies at 7.48 eV, where that polarisation's ε₁ rises through zero and ε₂, with the free electrons' part, is 1.7. By axis, the lowest plasmons are: 7.48 eV along a, 7.97 eV along b and none under 8 eV along c.", "For light polarised along a, the ε₂ of the transitions between bands is already over 1 at 0.3 eV, the lowest energy that is looked at, so no onset is given. A clear window, in which it stays under 1 just above the plasmon, is looked for only where the plasmon lies under 5 eV.", "At 633 nm, depending on the polarisation, it reflects 72% along a, 65% along b and 63% along c, a contrast of 9 points.", "The absorption of a small sphere of it in water has no strong, clear peak between 0.5 and 5 eV, but rises to 122 μm² per μm³ by 5 eV. The sphere's plasmon needs ε₁ near −3.5 and a small ε₂.", "From 7.49 eV to 8 eV, the highest that is looked at, ε₁ is negative for one polarisation and positive for another. But to count as hyperbolic it has to be larger in size than ε₂ in both, and no such range is 0.05 eV wide. Within that stretch it comes nearest at 7.88 eV, where ε is 0.19 + 1.7i along a, −0.13 + 1.9i along b and −0.22 + 1.9i along c."]}, "run_times": {"this_property": ["r²SCAN single point with independent-particle optics (12 atoms, 378 k-points, 189-point k-mesh for the optics, 170 bands, k·p interpolation between the k-points): 2.0 min on 4 vCPUs (Intel Xeon)."]}}